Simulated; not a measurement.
{"formula": "PuAgCd", "space_group": "P-6m2", "property": "Bader charges", "method": {"name": "r²SCAN, with Bader's analysis of the density", "program": "our DFT code", "known_error": "In our tests on over 100 crystals, our DFT code's and VASP's mean charges of an element differed by 0.01 e in the median, and by about 0.3 e at most, in perchlorates, where our DFT code's match a calculation with all the electrons."}, "notes": ["A Bader charge is not an oxidation state: in a salt it's usually smaller, and in an alloy it also counts how the atoms share the space.", "Our own script averages the atoms' charges, and gives any maximum of the density on a bond between two like atoms of a non-metal or metalloid to those atoms.", "Electrons between the atoms, as in an electride, count as an atom's unless the density has a maximum there.", "The values leave out spin–orbit coupling.", "The remaining notes are on the crystal's structure and ground state.", "A partly filled 5f shell has several states in r²SCAN, and a calculation can end in one that is up to 0.1 eV per atom above the lowest, with another gap and another ranking of the magnetic orders. In our tests, r²SCAN's volumes for metals with moments on plutonium ran from 6% too small to 10% too large.", "The ground state's moments on plutonium are the spins alone, without the orbital moments that spin–orbit coupling brings. The real moments on plutonium, and their order, may be quite different, and in many such metals they vanish.", "DFT can miss strong correlation in the 5f bands of plutonium, so the real states at the Fermi level may be quite different.", "r²SCAN can give a metal moments that are too large, or that the real one lacks, and can choose the wrong order."], "values": {"mean_charges_e": {"Pu": 0.92, "Ag": -0.59, "Cd": -0.33}, "mean_basin_volumes_Å3": {"Pu": 22.6, "Ag": 22.3, "Cd": 22.2}}, "structure": {"cell": {"a": 5.084, "c": 2.997}, "sites": [["Pu", "1a", 0, 0, 0], ["Ag", "1d", "1/3", "2/3", 0.5], ["Cd", "1f", "2/3", "1/3", 0.5]], "relaxed_in": "r²SCAN", "starting_structure": "a calculated one from the Open Quantum Materials Database"}, "ground_state": {"method": "r²SCAN", "program": "our DFT code", "energy_above_hull_meV_per_atom": 0, "magnetic_order": "antiferromagnetic"}, "run_times": {"this_property": ["Our DFT code, r²SCAN single point with Bader charges (6 atoms, 616 k-points, spin-polarised): 3.1 min on 4 vCPUs (Intel Xeon)."]}}